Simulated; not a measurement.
{"formula": "Mg14NiAlO16", "space_group": "Pmmm", "property": "refractive index and optical absorption", "method": {"name": "r²SCAN+U by independent particles, moved to HSE06's gap, without excitons, local fields, phonons or spin–orbit coupling", "program": "dft", "known_error": "We have no test on magnets, and in our tests on 54 other crystals with direct gaps over 1.2 eV, it missed the refractive index measured below the gap by 3% on average."}, "notes": ["In a magnet one shift for all transitions is crude, and those within an ion's own shell, which colour many such crystals, are missing.", "The onsets share the error of HSE06's gap. In our tests on 44 magnetic insulators of 3d metals, HSE06 missed the measured gap, mostly an edge of absorption, by 0.7 eV on average, and was usually too wide.", "The remaining notes are on the crystal's structure and ground state.", "In our tests on oxides, the gap in r²SCAN with a U missed measured ones by 0.5 eV on average, and was about as often too wide as too narrow.", "r²SCAN+U can choose the wrong magnetic order, or give one to a crystal that really has none."], "caution": "The crystal's structure or ground state is in some doubt; see the notes after the results.", "values": {"refractive_index_at_long_wavelengths": 1.73, "electronic_permittivity": 3.0, "refractive_index_at_589_nm": 1.75, "refractive_index_at_589_nm_by_polarisation": {"along a": 1.75, "along b": 1.74, "along c": 1.77}, "birefringence_at_long_wavelengths": 0.024, "birefringence_at_589_nm": 0.03, "abbe_number": null, "onset_of_direct_absorption_at_1_per_μm_eV": 4.84, "onset_above_band_gap_eV": 2.28, "onset_of_direct_absorption_at_10_per_μm_eV": 6.5, "direct_absorption_at_589_nm_per_μm": 0, "efficiency_of_an_ideal_solar_cell_0.5_μm_thick_by_direct_absorption_percent": 1.0}, "structure": {"cell": {"a": 4.169, "b": 8.341, "c": 8.534}, "sites": [["Mg", "1a", 0, 0, 0], ["Mg", "1c", 0, 0, 0.5], ["Mg", "2o", 0.5, 0.2537, 0], ["Mg", "2p", 0.5, 0.25, 0.5], ["Mg", "2s", 0.5, 0, 0.2481], ["Mg", "2t", 0.5, 0.5, 0.245], ["Mg", "4u", 0, 0.2534, 0.2458], ["Ni", "1e", 0, 0.5, 0], ["Al", "1g", 0, 0.5, 0.5], ["O", "1b", 0.5, 0, 0], ["O", "1d", 0.5, 0, 0.5], ["O", "1f", 0.5, 0.5, 0], ["O", "1h", 0.5, 0.5, 0.5], ["O", "2m", 0, 0.2439, 0], ["O", "2n", 0, 0.2606, 0.5], ["O", "2q", 0, 0, 0.254], ["O", "2r", 0, 0.5, 0.2883], ["O", "4v", 0.5, 0.2512, 0.2504]], "relaxed_in": "r²SCAN+U (U = 2.4 eV on Ni)", "starting_structure": "a calculated one from the Materials Project"}, "ground_state": {"method": "r²SCAN+U", "program": "dft", "energy_above_hull_meV_per_atom": 69, "magnetic_order": "antiferromagnetic"}, "notes_on_the_results": {"notes": ["Every transition is moved up by 0.86 eV, which makes the least direct gap 2.62 eV, as in HSE06. The band gap in HSE06 is 2.57 eV, and without phonons nothing is absorbed between the two. The calculated cell, of 64 atoms, is nearly 32 copies of a smaller one, whose bands it folds together, so the least direct gap here may be an indirect gap of that smaller cell.", "The transition across r²SCAN+U's least direct gap is forbidden or nearly so: its Kane energy 2|p|²/m is under 0.01 eV. No transition at that point up to 3.0 eV higher has a mean Kane energy of 1 eV.", "Direct absorption that is under 1 per μm, but can still matter in a thick piece, begins at the least direct gap of 2.62 eV.", "Some polarisation reaches 1 per μm at 4.03 eV, and at 5.87 eV all of them do, a spread of 1.84 eV. By axis, it is first reached at 5.06 eV along a, 5.87 eV along b and 4.03 eV along c. In between, the strongest absorption falls back to 1.3 per μm, at 4.34 eV.", "The mean index rises by 0.0153 from 656 to 486 nm, for an Abbe number of 49.1, which doesn't count, since the crystal absorbs at or near those wavelengths.", "Sunlight (AM1.5G) offers 5.4 mA/cm² above the band gap of 2.57 eV, of which a film 500 nm thick on a mirror, with no reflection at its front, absorbs 0.5 by direct transitions. With only the radiative loss of a perfect absorber with that gap, a film's efficiency would be 1.0%.", "The remaining notes are on the crystal's structure and ground state.", "The lowest calculated mixture of competing phases rests on the fitted energy of Ni, with which that metal's compounds are usually off by 0.1 eV for each of its atoms, and seldom by over 0.3. Alloys and other metal-rich compounds of Ni are left out in r²SCAN+U, and one of them might lower the mixture."]}, "run_times": {"this_property": ["HSE06 single point with band energies (64 atoms, 12 k-points, bands at 3 k-points, spin-polarised): 87 s on 32 vCPUs (AMD EPYC).", "r²SCAN+U single point with independent-particle optics (64 atoms, 96 k-points, 48-point k-mesh for the optics, 415 bands, k·p interpolation between the k-points, spin-polarised): 4.1 min on 16 vCPUs (AMD EPYC).", "r²SCAN+U single point with independent-particle optics (64 atoms, 96 k-points, 1 k-point for the optics, 92 empty bands, spin-polarised): 1.7 min on 16 vCPUs (AMD EPYC).", "Together these used 2.3 vCPU-hours."]}}